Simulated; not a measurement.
{"series": "Ions by the loss of Cl from SiOClX, in the gas", "what_changes": "the ligand X", "about": "These values are gathered from the members' own records, and the series may have further members that aren't given here. A pair of members is compared in the methods that have both. The methods disagree on it if two put it in opposite orders, each by more than any stated margin, and it's otherwise too close to tell if one is within that margin. Signs are counted likewise. A percentage is null where the mean size is within the margin. Agreement between methods doesn't show that they're right.", "quantities": [{"quantity": "the threshold at 0 K of dissociative attachment, with the electron on what is lost, in eV", "methods_and_checks": ["A threshold is the least energy that an electron has to bring for the parts at rest, with no barrier or resonance calculated, and a negative one means that the step gives out energy. Single points in PySCF, in a triple-zeta basis with diffuse functions (quadruple zeta for CCSD(T)), on ωB97X-D3(BJ) structures, with a shared spin–orbit shift and, unless the value is vertical, zero-point energy. A member may never have been made. Each ion has the lowest form that any start reached. Other isomers weren't searched for, and may lie lower. Thresholds of attachment aren't checked against measurements."], "members": [{"member": "e⁻ + Si(O)MeCl → Si(O)Me + Cl⁻ (X = Me)", "ωB97M-V": 1.02, "PBE0-D3(BJ)": 0.99, "r²SCAN-D4": 0.93, "B2GP-PLYP-D3(BJ)": 0.99, "CCSD(T)": 1.02}, {"member": "e⁻ + SiOClBr → SiOBr + Cl⁻ (X = Br)", "ωB97M-V": 0.69, "PBE0-D3(BJ)": 0.67, "r²SCAN-D4": 0.6, "B2GP-PLYP-D3(BJ)": 0.67, "CCSD(T)": 0.71}, {"member": "e⁻ + SiOCl(OH) → SiO(OH) + Cl⁻ (X = OH, hydroxo)", "ωB97M-V": 0.94, "PBE0-D3(BJ)": 0.9, "r²SCAN-D4": 0.84, "B2GP-PLYP-D3(BJ)": 0.92, "CCSD(T)": 0.97}], "agreement": {"margin": 0.05, "all methods": {"on_each_member's_sign": {"agree": 3, "disagree": 0}, "on_each_pair's_order": {"agree": 2, "disagree": 0, "too_close_to_tell": 1}}, "PBE0-D3(BJ) against ωB97M-V": {"on_each_member's_sign": {"agree": 3, "disagree": 0}, "on_each_pair's_order": {"agree": 3, "disagree": 0}, "mean_difference": -0.03, "mean_absolute_difference_as_percent_of_the_mean_size": 3.4, "mean_absolute_difference_in_changes_between_members_as_percent_of_their_mean_size": 6.1}, "r²SCAN-D4 against ωB97M-V": {"on_each_member's_sign": {"agree": 3, "disagree": 0}, "on_each_pair's_order": {"agree": 3, "disagree": 0}, "mean_difference": -0.0933, "mean_absolute_difference_as_percent_of_the_mean_size": 10.6, "mean_absolute_difference_in_changes_between_members_as_percent_of_their_mean_size": 3.0}, "B2GP-PLYP-D3(BJ) against ωB97M-V": {"on_each_member's_sign": {"agree": 3, "disagree": 0}, "on_each_pair's_order": {"agree": 3, "disagree": 0}, "mean_difference": -0.0233, "mean_absolute_difference_as_percent_of_the_mean_size": 2.6, "mean_absolute_difference_in_changes_between_members_as_percent_of_their_mean_size": 3.0}, "CCSD(T) against ωB97M-V": {"on_each_member's_sign": {"agree": 3, "disagree": 0}, "on_each_pair's_order": {"agree": 2, "disagree": 0, "too_close_to_tell": 1}, "mean_difference": 0.0167, "mean_absolute_difference_as_percent_of_the_mean_size": 1.9, "mean_absolute_difference_in_changes_between_members_as_percent_of_their_mean_size": 9.1}}}, {"quantity": "the threshold at 0 K of dissociative ionisation, in eV", "methods_and_checks": ["A threshold is the least energy that an electron has to bring for the parts at rest, with no barrier or resonance calculated, and a negative one means that the step gives out energy. Single points in PySCF, in a triple-zeta basis with diffuse functions (quadruple zeta for CCSD(T)), on ωB97X-D3(BJ) structures, with a shared spin–orbit shift and, unless the value is vertical, zero-point energy. A member may never have been made. Each ion has the lowest form that any start reached. Other isomers weren't searched for, and may lie lower. The check that follows covers only the members that are marked as within it. On 16 measured thresholds of dissociative ionisation (of halomethanes, three hydrides and three carbonyls), ωB97M-V is off by a mean of 0.25 eV (2.1%), which passes the limit of 3% that was set beforehand, as do its trends."], "members": [{"member": "e⁻ + Si(O)MeCl → Si(O)Me⁺ + Cl + 2 e⁻ (X = Me)", "ωB97M-V": 12.7, "PBE0-D3(BJ)": 12.76, "r²SCAN-D4": 12.77, "B2GP-PLYP-D3(BJ)": 12.61, "CCSD(T)": 12.68}, {"member": "e⁻ + SiOClBr → SiOBr⁺ + Cl + 2 e⁻ (X = Br)", "ωB97M-V": 13.32, "PBE0-D3(BJ)": 13.37, "r²SCAN-D4": 13.35, "B2GP-PLYP-D3(BJ)": 13.19, "CCSD(T)": 13.25}, {"member": "e⁻ + SiOCl(OH) → SiO(OH)⁺ + Cl + 2 e⁻ (X = OH, hydroxo)", "ωB97M-V": 13.62, "PBE0-D3(BJ)": 13.69, "r²SCAN-D4": 13.69, "B2GP-PLYP-D3(BJ)": 13.51, "CCSD(T)": 13.58}], "agreement": {"margin": 0.05, "all methods": {"on_each_member's_sign": {"agree": 3, "disagree": 0}, "on_each_pair's_order": {"agree": 3, "disagree": 0}}, "PBE0-D3(BJ) against ωB97M-V": {"on_each_member's_sign": {"agree": 3, "disagree": 0}, "on_each_pair's_order": {"agree": 3, "disagree": 0}, "mean_difference": 0.06, "mean_absolute_difference_as_percent_of_the_mean_size": 0.5, "mean_absolute_difference_in_changes_between_members_as_percent_of_their_mean_size": 2.2}, "r²SCAN-D4 against ωB97M-V": {"on_each_member's_sign": {"agree": 3, "disagree": 0}, "on_each_pair's_order": {"agree": 3, "disagree": 0}, "mean_difference": 0.0567, "mean_absolute_difference_as_percent_of_the_mean_size": 0.4, "mean_absolute_difference_in_changes_between_members_as_percent_of_their_mean_size": 4.3}, "B2GP-PLYP-D3(BJ) against ωB97M-V": {"on_each_member's_sign": {"agree": 3, "disagree": 0}, "on_each_pair's_order": {"agree": 3, "disagree": 0}, "mean_difference": -0.11, "mean_absolute_difference_as_percent_of_the_mean_size": 0.8, "mean_absolute_difference_in_changes_between_members_as_percent_of_their_mean_size": 4.3}, "CCSD(T) against ωB97M-V": {"on_each_member's_sign": {"agree": 3, "disagree": 0}, "on_each_pair's_order": {"agree": 3, "disagree": 0}, "mean_difference": -0.0433, "mean_absolute_difference_as_percent_of_the_mean_size": 0.3, "mean_absolute_difference_in_changes_between_members_as_percent_of_their_mean_size": 5.4}}}, {"quantity": "the threshold at 0 K of dissociative attachment, with the electron on what remains, in eV", "methods_and_checks": ["A threshold is the least energy that an electron has to bring for the parts at rest, with no barrier or resonance calculated, and a negative one means that the step gives out energy. Single points in PySCF, in a triple-zeta basis with diffuse functions (quadruple zeta for CCSD(T)), on ωB97X-D3(BJ) structures, with a shared spin–orbit shift and, unless the value is vertical, zero-point energy. A member may never have been made. Each ion has the lowest form that any start reached. Other isomers weren't searched for, and may lie lower. Thresholds of attachment aren't checked against measurements."], "members": [{"member": "e⁻ + Si(O)MeCl → Si(O)Me⁻ + Cl (X = Me)", "ωB97M-V": 2.69, "PBE0-D3(BJ)": 2.76, "r²SCAN-D4": 2.82, "B2GP-PLYP-D3(BJ)": 2.7, "CCSD(T)": 2.6}, {"member": "e⁻ + SiOClBr → SiOBr⁻ + Cl (X = Br)", "ωB97M-V": 0.95, "PBE0-D3(BJ)": 1.07, "r²SCAN-D4": 1.15, "B2GP-PLYP-D3(BJ)": 0.99, "CCSD(T)": 0.95}, {"member": "e⁻ + SiOCl(OH) → SiO(OH)⁻ + Cl (X = OH, hydroxo)", "ωB97M-V": 1.91, "PBE0-D3(BJ)": 1.99, "r²SCAN-D4": 2.09, "B2GP-PLYP-D3(BJ)": 1.94, "CCSD(T)": 1.89}], "agreement": {"margin": 0.05, "all methods": {"on_each_member's_sign": {"agree": 3, "disagree": 0}, "on_each_pair's_order": {"agree": 3, "disagree": 0}}, "PBE0-D3(BJ) against ωB97M-V": {"on_each_member's_sign": {"agree": 3, "disagree": 0}, "on_each_pair's_order": {"agree": 3, "disagree": 0}, "mean_difference": 0.09, "mean_absolute_difference_as_percent_of_the_mean_size": 4.9, "mean_absolute_difference_in_changes_between_members_as_percent_of_their_mean_size": 2.9}, "r²SCAN-D4 against ωB97M-V": {"on_each_member's_sign": {"agree": 3, "disagree": 0}, "on_each_pair's_order": {"agree": 3, "disagree": 0}, "mean_difference": 0.17, "mean_absolute_difference_as_percent_of_the_mean_size": 9.2, "mean_absolute_difference_in_changes_between_members_as_percent_of_their_mean_size": 4.0}, "B2GP-PLYP-D3(BJ) against ωB97M-V": {"on_each_member's_sign": {"agree": 3, "disagree": 0}, "on_each_pair's_order": {"agree": 3, "disagree": 0}, "mean_difference": 0.0267, "mean_absolute_difference_as_percent_of_the_mean_size": 1.4, "mean_absolute_difference_in_changes_between_members_as_percent_of_their_mean_size": 1.7}, "CCSD(T) against ωB97M-V": {"on_each_member's_sign": {"agree": 3, "disagree": 0}, "on_each_pair's_order": {"agree": 3, "disagree": 0}, "mean_difference": -0.0367, "mean_absolute_difference_as_percent_of_the_mean_size": 2.0, "mean_absolute_difference_in_changes_between_members_as_percent_of_their_mean_size": 5.2}}}]}